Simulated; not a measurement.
{"formula": "Mg2GeO4", "space_group": "Imma", "property": "point defect", "of": {"defect": "Sb on Ge's site"}, "method": {"name": "DD-RSH-CAM supercell at one k-point, with the atoms held where r²SCAN left them after a search in PBEsol, and corrected for its size", "program": "VASP 6.6.1, with our DFT code for the band gap and the permittivities, and pydefect 0.10.1 for the correction", "known_error": "Seventeen donors' levels were 0.19 eV from measured ones on average, but the six deeper than 0.1 eV were 0.4 off and the worst 1.7."}, "notes": ["Charges from +1 to −1 were calculated, in a supercell of 84 atoms whose images lie 10.2 Å apart. There, at one mean-value k-point, away from Γ, VASP relaxed eleven defect structures with PBEsol, and then, with r²SCAN, the best at each charge that the defect held. A relaxation stops, often at its first step in the second functional, once it is predicted to gain under 4 meV more in the first or 8 meV in the second, and that gain is counted. One that runs out of steps may have up to 50 meV left. The size correction (after Kumagai and Oba) uses a static permittivity of 7.1 to 12.8 by axis.", "VASP then ran DD-RSH-CAM on four of the defect's structures and on the perfect cell, with the atoms held. Those are the states that were stable in r²SCAN or might become so, and the hybrid hasn't tested any other charge. The valence-band top is the perfect cell's highest level, moved by r²SCAN's step from its k-point to the true top, and the gap of 6.9 eV is DD-RSH-CAM's by our DFT code. DD-RSH-CAM's share of exact exchange falls from 100% at short range to 32% at long range, which is the inverse of the crystal's electronic permittivity, and is half way between at 0.3 Å.", "Only the nearest neighbours are listed, so longer bonds may be left out.", "In our tests on nine oxides of Zn, Cd or main-group metals, DD-RSH-CAM's gap was always wider than the measured one, by 0.7 eV on average. So this gap may be too wide, and levels may lie nearer one edge or both than is given.", "The remaining notes are on the crystal's structure and ground state.", "The gap in r²SCAN is typically 20 to 30% too narrow, by our tests."], "caution": "Some of these results are doubtful; see the notes after them.", "values": {"host_band_gap_eV": 6.91, "stable_charges": null, "transition_levels": [{"charges": "+1/-1", "above_valence_band_eV": null, "below_conduction_band_eV": null}]}, "structure": {"cell": {"a": 5.891, "b": 5.871, "c": 8.355}, "sites": [["Mg", "4c", 0.25, 0.25, 0.25], ["Mg", "4e", 0, 0.25, 0.6396], ["Ge", "4a", 0, 0, 0], ["O", "8h", 0, 0.0141, 0.2208], ["O", "8i", 0.2221, 0.25, 0.0007]], "relaxed_in": "r²SCAN", "starting_structure": "a guess, made by putting other elements into another crystal's structure, and relaxing or resizing it with learned potentials"}, "ground_state": {"method": "r²SCAN", "program": "our DFT code", "energy_above_hull_meV_per_atom": 52, "magnetic_order": "none"}, "notes_on_the_results": {"notes": ["As the Fermi level rises through the gap, the defect's charge seems to go from +1 to −1. (+1/−1) isn't settled: at a charge of 0, the study in r²SCAN, with self-interaction taken out, traps its electron, and the hybrid binds it less than that study does, and by under 0.6 eV if at all, on a structure from that study. Whatever that state's energy, the charges +1 and −1 cross 6.29 eV above the valence-band top and 0.63 eV below the conduction-band bottom, so the donor level is at least that deep. The charge of −1 may not be stable at all, since the state at a charge of 0 may lie lower.", "Counting from the valence-band top, the study from r²SCAN's energies, in HSE06's gap of 4.9 eV, has (+1/0) at 3.94 eV. That puts (+1/0) 0.98 eV below HSE06's conduction-band bottom. That study's energy at a charge of 0 isn't plain r²SCAN's, whose self-interaction tends to spread a carrier. The trapped electron's energy is taken from its orbital, as calculated in the same structure without that carrier. Not all of that study's levels are settled.", "At a charge of +1, it has 6 O at 1.94 to 2.01 Å, where Ge had 6 O at 1.85 to 1.97 Å. At a charge of −1, it has 6 O at 2.19 to 2.29 Å, where Ge had 6 O at 1.85 to 1.97 Å.", "With self-interaction taken out, the study in r²SCAN traps an electron 0.98 eV from the conduction-band bottom, at a charge of 0. Methods can differ by half an eV or more on such a carrier, even on one structure.", "These further numbers aren't settled. A state at a charge of 0 isn't counted, since a carrier is bound less than in r²SCAN with its self-interaction taken out. If it is counted, then by DD-RSH-CAM's own states, at +1, 0 and −1, the metastable (+1/0) lies 0.40 eV below the conduction-band bottom.", "No starting structure put a second electron into the first one's distortion, so a state with two may lie lower than any here, which would deepen its level or add one.", "The remaining notes are on the crystal's structure and ground state.", "The crystal lies 52 meV per atom above another structure of this formula, a measured one (COD 9010486) in space group Fd-3m."]}, "run_times": {"this_property": ["Our DFT code, r²SCAN DFPT permittivity and Born charges with their ground state (14 atoms, 72 k-points, further k-points of its own for the field's response): 11 s on 16 vCPUs (AMD EPYC).", "Our DFT code, RPA@r²SCAN dielectric matrix at one q-point with its ground state (14 atoms, 4 k-points, 1,297 empty bands, 150 eV screening cutoff): 10 s on 16 vCPUs (AMD EPYC).", "Our DFT code, DD-RSH-CAM single point (14 atoms, 48 k-points): 15 s on 16 vCPUs (AMD EPYC).", "Our DFT code, DD-RSH-CAM's screened stand-in single point with band energies (14 atoms, 48 k-points, bands at 2 k-points): 31 s on 16 vCPUs (Intel Xeon).", "Our DFT code, r²SCAN single point (14 atoms, 72 k-points): 4 s on 4 vCPUs (AMD EPYC).", "Our DFT code, HSE06 single point with band energies (14 atoms, 48 k-points, bands at 2 k-points): 36 s on 16 vCPUs (AMD EPYC).", "Our DFT code, r²SCAN single point with band energies (14 atoms, 5×5×5 k-mesh, bands at 4 k-points): 5 s on 4 vCPUs (AMD EPYC).", "Our DFT code, r²SCAN DFPT Γ-point phonons, permittivity and Born charges with their ground state (14 atoms, 72 k-points, further k-points of its own for the field's response): 20 s on 16 vCPUs (AMD EPYC).", "pydefect, finite-size charge corrections, 16 runs: 2 s each on 4 vCPUs, summing to 32 s.", "Its runs, timed or not, include those on the perfect crystal, and the semilocal search for the defect's structures."]}}